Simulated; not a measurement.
{"formula": "BaAg(SeO4)2", "space_group": "P-1", "property": "refractive index and optical absorption", "method": {"name": "r²SCAN by independent particles, moved to HSE06's gap, without excitons, local fields, phonons or spin–orbit coupling", "program": "dft", "known_error": "We have no test on magnets, and in our tests on 54 other crystals with direct gaps over 1.2 eV, it missed the refractive index measured below the gap by 3% on average."}, "notes": ["The onsets share the error of HSE06's gap. We have no test on such magnets, and in our tests on 44 magnetic insulators of 3d metals HSE06 missed the measured gap by 0.7 eV on average.", "The remaining notes are on the crystal's structure and ground state.", "r²SCAN can choose the wrong magnetic order, or give one to a crystal that really has none."], "caution": "Some of these results are doubtful; see the notes after them.", "structure": {"cell": {"a": 5.097, "b": 5.126, "c": 8.134, "alpha": 87.09, "beta": 72.43, "gamma": 61.32}, "sites": [["Ag", "1a", 0, 0, 0], ["Ba", "1g", 0, 0.5, 0.5], ["Se", "2i", 0.4825, 0.7684, 0.2409], ["O", "2i", 0.1607, 0.2617, 0.8198], ["O", "2i", 0.2298, 0.0632, 0.1695], ["O", "2i", 0.354, 0.8341, 0.4548], ["O", "2i", 0.4935, 0.4593, 0.1896]], "relaxed_in": "r²SCAN", "starting_structure": "a calculated one from the Alexandria database"}, "values": {"refractive_index_at_long_wavelengths": 1.91, "electronic_permittivity": 3.63, "refractive_index_at_589_nm": 2.01, "refractive_index_at_589_nm_by_polarisation": {"at 55° from b": 1.82, "at 23° from c": 2.06, "at 21° from a": 2.15}, "birefringence_at_long_wavelengths": 0.208, "birefringence_at_589_nm": 0.327, "abbe_number": null, "onset_of_direct_absorption_at_1_per_μm_eV": 2.38, "onset_above_band_gap_eV": 0.11, "onset_of_direct_absorption_at_10_per_μm_eV": 3.11, "direct_absorption_at_589_nm_per_μm": 0, "efficiency_of_an_ideal_solar_cell_0.5_μm_thick_by_direct_absorption_percent": 11.3}, "ground_state": {"method": "r²SCAN", "program": "dft", "energy_above_hull_meV_per_atom": 46, "magnetic_order": "antiferromagnetic", "kind_of_order_is_decided_in_this_method": false}, "notes_on_the_results": {"notes": ["Every transition is moved up by 1.38 eV, which makes the least direct gap 2.38 eV, as in HSE06. The band gap in HSE06 is 2.27 eV, and without phonons nothing is absorbed between the two.", "The transition across r²SCAN's least direct gap is forbidden or nearly so: its Kane energy 2|p|²/m is under 0.01 eV. No transition at that point up to 3.0 eV higher has a mean Kane energy of 1 eV.", "The polarisations' onsets lie close together: their spread, from where one reaches 1 per μm to where all do, is 0.03 eV.", "Up to 9 eV, the mean ε₂, smoothed by 0.1 eV, has peaks of 1.9 at 3.5 eV and 2.3 at 4.4 eV.", "The mean index doesn't rise from 656 nm to 486, where it is 1.98 and 1.97, so it has no Abbe number.", "Sunlight (AM1.5G) offers 9.5 mA/cm² above the band gap of 2.27 eV, of which a film 500 nm thick on a mirror, with no reflection at its front, absorbs 6.3 by direct transitions. With only the radiative loss of a perfect absorber with that gap, a film's efficiency would be 11.3%. That is as uncertain as the absorption near the edge.", "The shift exceeds the gap that it corrects, so the strength of the absorption near the edge is uncertain. Where that absorption is strong, the index is uncertain too, even at long wavelengths. In a magnet one shift for all transitions is crude, and those within an ion's own shell, which colour many such crystals, are missing. Local fields, which are strong in a molecule or a molecular ion, would lower the index most along its bonds, and can halve the birefringence.", "The remaining notes are on the crystal's structure and ground state.", "The crystal's relaxation began in space group R-3 with 12 atoms in the primitive cell, and didn't keep that symmetry.", "The magnetic order is undecided, since the lowest states are too close to rank with confidence.", "Without a U, the gap in r²SCAN of a compound with moments on an open d shell can be several times too narrow."]}, "run_times": {"this_property": ["HSE06 single point with band energies (24 atoms, 24 k-points, bands at 7 k-points, spin-polarised): 61 s on 16 vCPUs (AMD EPYC).", "r²SCAN single point with independent-particle optics (24 atoms, 120 k-points, 60-point k-mesh for the optics, 194 bands, k·p interpolation between the k-points, spin-polarised): 81 s on 16 vCPUs (AMD EPYC).", "r²SCAN single point with independent-particle optics (24 atoms, 120 k-points, 1 k-point for the optics, 42 empty bands, spin-polarised): 39 s on 16 vCPUs (AMD EPYC).", "Together these used 48 vCPU-minutes."]}}